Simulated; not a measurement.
{"formula": "NaGd(SO4)2·H2O", "space_group": "P3_221", "property": "piezoelectric response", "method": {"name": "r²SCAN, from the Berry phases and stresses of strained cells, the Born charges and the vibrations at Γ, at 0 K", "program": "dft", "known_error": "In our tests of r²SCAN on three crystals like wurtzite, d₃₃ was 2 to 20% from the measured one, and a soft crystal's coefficients, or those whose electrons' and atoms' parts largely cancel, can be much further off; none of those tests was on a magnet."}, "notes": ["The remaining notes are on the crystal's structure and ground state.", "The gap in r²SCAN is typically 20 to 30% too narrow, by our tests.", "r²SCAN can choose the wrong magnetic order, or give one to a crystal that really has none."], "caution": "Some of these results are doubtful; see the notes after them.", "structure": {"cell": {"a": 6.894, "c": 12.746}, "sites": [["Na", "3a", 0.4731, 0, "2/3"], ["Gd", "3b", 0.4364, 0, "1/6"], ["H", "6c", 0.0464, 0.9511, 0.459], ["S", "6c", 0.0135, 0.4563, 0.5915], ["O", "3b", 0.0852, 0, "1/6"], ["O", "6c", 0.1253, 0.6203, 0.1506], ["O", "6c", 0.1274, 0.3865, 0.0073], ["O", "6c", 0.1332, 0.6467, 0.6646], ["O", "6c", 0.1703, 0.4125, 0.5309]], "relaxed_in": "r²SCAN", "starting_structure": "a measured one from the Crystallography Open Database"}, "values": {"largest_longitudinal_e_C_per_m2": null, "largest_longitudinal_d_pC_per_N": null, "largest_shear_d_pC_per_N": null, "size_of_hydrostatic_d_pC_per_N": null, "largest_longitudinal_g_mV_m_per_N": null, "largest_thickness_coupling_k2_percent": null, "largest_shear_thickness_coupling_k2_percent": null, "largest_clamped_film_e31f_C_per_m2": null, "largest_harvesting_figure_GPa": null, "e_C_per_m2": null, "d_pC_per_N": null}, "ground_state": {"method": "r²SCAN", "program": "dft", "energy_above_hull_meV_per_atom": 0, "magnetic_order": "ferromagnetic", "kind_of_order_is_decided_in_this_method": false}, "notes_on_the_results": {"notes": ["No reliable coefficients were found. A vibration at Γ is imaginary, at 151i cm⁻¹, so in r²SCAN the crystal would distort, unless zero-point motion or heat holds it. The response to a strain is given only at a minimum. That vibration's kinetic energy is 49% H and 48% O. Moving the atoms along the vibration at 151i cm⁻¹ would lower the space group to P3_2.", "The remaining notes are on the crystal's structure and ground state.", "The magnetic order is undecided, since the lowest states are too close to rank with confidence."]}, "run_times": {"this_property": ["r²SCAN finite-difference Γ-point phonons with their ground state (45 atoms, 36 k-points, spin-polarised): 28 min on 16 vCPUs (AMD EPYC).", "r²SCAN single point with Berry-phase polarisation, 46 runs (45 atoms, 32 k-points, spin-polarised): 18 to 65 s each on 16 vCPUs, summing to 30 min.", "HSE06 single point (45 atoms, 9 k-points, spin-polarised): 68 s on 16 vCPUs (AMD EPYC).", "HSE06 DFPT permittivity and Born charges with their ground state (45 atoms, 9 k-points, further k-points of its own for the field's response, spin-polarised): 5.2 min on 32 vCPUs (AMD EPYC).", "Together these used 19 vCPU-hours."]}}